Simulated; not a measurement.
{"formula": "Nb4InB2S", "space_group": "P-6m2", "property": "orbital make-up of the electronic states", "method": {"name": "r²SCAN, with Löwdin's projections of the states", "program": "our DFT code", "known_error": "In our tests on 61 crystals, our DFT code and VASP agreed within 0.05 eV on a centre and 1 point on a share nine times in ten, but another choice of orbitals often changes a share by 10 to 60% of itself, and typically moves a centre by 0.1 eV, or by 0.3 for an early metal's d and 0.7 for a metal's p."}, "notes": ["Our DFT code projects the states on free atoms' orbitals, made orthogonal by Löwdin's method, and our own script averages over energy, so counts and shares are approximate.", "A shell's centre is the mean energy of the middle 80% of its filled states, over all its element's atoms, and its marks are the means around their 10% and 90% points. Its count includes its share of the bonds, so a formally empty shell has one too.", "Energies are from the Fermi level, and states are counted down to −17 eV. A shell may have gaps between its marks, so its centre is a mean and needn't be a level. Weight in a distant band can pull a mark far out, and the centre too.", "Densities of states are of both spins, and are converged to about 5%, except beside narrow peaks and in dips. Those at the Fermi level are averaged over about 0.1 eV, so beside a steep edge they take in its tail.", "The rest of the states lies in shells that aren't named, such as most elements' outer s, or in no orbital, as between the atoms. Most metals' empty p shells aren't projected on, so their neighbours' counts and shares take in part of that weight.", "These states are calculated without spin–orbit coupling, which would split In 5p."], "structure": {"cell": {"a": 3.313, "c": 12.948}, "sites": [["Nb", "2g", 0, 0, 0.3684], ["Nb", "2h", "1/3", "2/3", 0.1838], ["In", "1a", 0, 0, 0], ["B", "2i", "2/3", "1/3", 0.2723], ["S", "1d", "1/3", "2/3", 0.5]], "relaxed_in": "r²SCAN", "starting_structure": "a calculated one from the Open Quantum Materials Database"}, "values": {"filled_shells": {"Nb 4d": {"electrons_per_atom": 4.1, "centre_eV": -3.1, "lower_mark_eV": -7.1, "upper_mark_eV": -0.9}, "In 5s": {"electrons_per_atom": 1.1, "centre_eV": -5.61, "lower_mark_eV": -8.1, "upper_mark_eV": -2.7}, "In 5p": {"electrons_per_atom": 2.1, "centre_eV": -2.81, "lower_mark_eV": -6.9, "upper_mark_eV": -1.2}, "B 2p": {"electrons_per_atom": 2.4, "centre_eV": -3.25, "lower_mark_eV": -4.9, "upper_mark_eV": -2.1}, "S 3p": {"electrons_per_atom": 4.4, "centre_eV": -5.87, "lower_mark_eV": -7.7, "upper_mark_eV": -3.4}}, "states_at_the_fermi_level_per_eV_per_atom": 0.31, "mean_states_per_eV_per_atom_in_ranges_from_the_fermi_level": {"−1.5 to 0 eV": 0.37, "−0.3 to 0 eV": 0.24, "0 to 0.3 eV": 0.4, "0 to 1.5 eV": 0.5}, "shares_at_the_fermi_level_percent": {"Nb 4d": 82, "In 5p": 7, "B 2p": 5, "S 3p": 2, "In 5s": 1, "the rest": 4}, "states_at_the_fermi_level_per_eV_per_atom_of_its_element": {"Nb 4d": 0.52, "In 5s": 0.016, "In 5p": 0.18, "B 2p": 0.057, "S 3p": 0.043}}, "ground_state": {"method": "r²SCAN", "program": "our DFT code", "energy_above_hull_meV_per_atom": 0, "magnetic_order": "none"}, "notes_on_the_results": {"notes": ["Within 1.5 eV of the Fermi level the density of states, per eV and atom and averaged over about 0.1 eV, is highest (0.77) at the upper end of that range. Within 1.5 eV of the Fermi level it is lowest (0.23) at −0.20 eV."]}, "run_times": {"this_property": ["Our DFT code, r²SCAN single point with density of states (8 atoms, 432 k-points, 2,645-point k-mesh for the density of states): 41 s on 4 vCPUs (AMD EPYC)."]}}